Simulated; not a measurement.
{"conductor": "NiSi (MnP type)", "space_group": "Pnma", "boundary": "(110) twin boundary", "disorientation_deg": 67, "guest": "C in place of Si", "series": ["The resistance that guests add to the (110) twin boundary of NiSi (MnP type)", "The resistance that C adds to conductors' grain boundaries"], "method": "Landauer transmission at zero bias between two semi-infinite perfect crystals, from plane-wave PAW DFT in our DFT code, in r²SCAN, PBEsol and LAK (the meta-GGA of Lebeda, Aschebrock and Kümmel), all on one structure. The junction's potential comes from a slab of 138 atoms, with about 15 Å or more of each crystal, k-points that span 38 Å or more, a Gaussian smearing of 0.1 eV and no search for lower electronic states. The program then solved that slab again with Fermi–Dirac occupations at 300 K, on k-points that it chose for an error of 1% in the resistance (360 inequivalent ones in r²SCAN, where the table of runs counts the first run's). Each crystal's potential comes from a bulk run of its own. The plane waves fade out smoothly around 480 eV in r²SCAN, 390 eV in PBEsol and 570 eV in LAK. The conductance per area, G, is averaged over the electrons' energies at 300 K, with the atoms at rest, and is summed over 795 inequivalent k-points in r²SCAN, which the program refined. With G₁ and G₂ the perfect crystals' ballistic conductances, the specific resistance is 1/G − (1/G₁ + 1/G₂)/2, a formula that takes the arriving electrons' directions to be randomised. 1 fΩ m² is 10⁻¹⁵ Ω m². Those sizes and methods are of the cell with 2.94 guests per nm². The clean boundary has the same cutoffs, in its own repeat.", "structure_found_by": "The clean boundary is flat, ordered and at 0 K. 999 trials on interatomic potentials, ranked by the learned potential PET-MAD, proposed its forms, at the crystal's own composition. r²SCAN relaxed the best in a periodic bicrystal, whose boundaries are about 13 Å apart, and this is the lowest that ended soundly, or the simplest that ties with it. It was then set between two perfect crystals at r²SCAN's lattice, which were held at the offset of that bicrystal's grains, and r²SCAN relaxed the 18 Å between them again, in a slab with about 7 Å or more of each. At 1.47 guests per nm², a learned potential proposed the guest's sites, r²SCAN relaxed 6 of them, and the lowest sound one was taken. Each denser cell starts from that site in a smaller repeat, with no new search, so it needn't be the lowest form at its coverage, and whether it would form wasn't calculated. Every cell was relaxed as a bicrystal with guests at one of its two boundaries, whose grains could part and slide, and then between perfect crystals as the clean one was. The guests are an ordered array, and not a random one. The dilute guest had no moment over 0.1 μB, so no cell has spin.", "tests": "On 15 ordered grain boundaries in 11 conductors, 25 Å of each crystal in the slab changed the resistance by at most 0.5%. Relaxing a region about 10 Å thicker around each of those boundaries changed its resistance by at most 2%. As a second code, SIESTA with TBtrans repeated 200 of our smaller ordered boundaries in PBEsol, on the same structures and by the same formula. Of those, 95 had a guest, and 183 were drawn at random. It gave no result on 2 more. Our DFT code's whole resistance differed from SIESTA's by a median 1.3%, and by at most 20%. In seven null tests, in which the guest was the host's own atom in a shaken supercell, the resistance came within 1.5% of the clean boundary's, and our margin for a real change is twice that. Without the refined run, what the guests add in the main method moved by a median 0.2% of the clean boundary's resistance, and by at most 3%, in 51 cells of 19 cases. A null test at copper's coherent twin was then 3.6% off, so without that run the margin is 7% at a boundary that reflects under a tenth.", "lab_check": "We found no usable measurement of what a known amount of an impurity adds to a boundary's resistance. On elemental metals' clean boundaries this method missed its lab check, as in earlier studies, since real polycrystals resisted up to several times as much.", "the_dilute_site": {"about": "In r²SCAN, PBEsol and RPBE, on r²SCAN's structures, scaled to each method's lattice, at a fixed length and at 0 K. A negative energy favours the boundary over the guest's lowest such site in the bulk. In 20 tests, twice the area moved such an energy by about 0.04 eV on average (3 to 6% of the mean size), and by 0.2 eV at most. The lab check above isn't of these energies.", "sort": "in place of Si", "distance_from_the_boundary's_plane_A": 0.93, "segregation_energy_eV": {"r²SCAN": -0.52, "PBEsol": -0.4, "RPBE": -0.51}}, "by_coverage": [{"guests_per_nm2": 1.47, "guests'_spacing_along_their_rows_and_between_those_A": [8.3, 8.2], "results": {"r²SCAN": {"specific_resistance_fOhm_m2": 1.53, "conductance_per_fOhm_m2": 0.3143, "perfect_crystal's_ballistic_conductance_per_fOhm_m2": 0.605, "percent_of_channels_reflected": 48.1, "program's_estimate_of_the_k_sum's_error_in_the_conductance_percent": 0.7}, "PBEsol": {"specific_resistance_fOhm_m2": 1.48, "conductance_per_fOhm_m2": 0.3227, "perfect_crystal's_ballistic_conductance_per_fOhm_m2": 0.618, "percent_of_channels_reflected": 47.7, "program's_estimate_of_the_k_sum's_error_in_the_conductance_percent": 0.7}, "LAK": {"specific_resistance_fOhm_m2": 1.57, "conductance_per_fOhm_m2": 0.3092, "perfect_crystal's_ballistic_conductance_per_fOhm_m2": 0.599, "percent_of_channels_reflected": 48.4, "program's_estimate_of_the_k_sum's_error_in_the_conductance_percent": 0.7}}, "clean_boundary's_specific_resistance_fOhm_m2": {"r²SCAN": 1.17, "PBEsol": 1.15, "LAK": 1.18}, "added_resistance_fOhm_m2": {"r²SCAN": 0.36, "PBEsol": 0.33, "LAK": 0.38}, "added_as_percent_of_the_clean": {"r²SCAN": 31, "PBEsol": 29, "LAK": 32}, "agreement": "All 3 methods with a value have it raise the resistance, by 29% to 32%.", "in_r²SCAN": {"guest's_neighbours_within_1.25_times_its_shortest_bonds_A": {"Ni": [1.87, 1.9, 1.96], "Si": [1.91, 2.11]}, "widening_over_the_clean_boundary_A": -0.03, "grains'_slide_from_the_start_A": 0.07, "largest_change_in_a_distance_under_3.5_A_from_the_start_A": 0.04, "guest's_Bader_charge_e": -1.58}}, {"guests_per_nm2": 2.94, "guests'_spacing_along_their_rows_and_between_those_A": [5.6, 6.1], "results": {"r²SCAN": {"specific_resistance_fOhm_m2": 1.94, "conductance_per_fOhm_m2": 0.2785, "perfect_crystal's_ballistic_conductance_per_fOhm_m2": 0.605, "percent_of_channels_reflected": 54.0, "program's_estimate_of_the_k_sum's_error_in_the_conductance_percent": 0.7}, "PBEsol": {"specific_resistance_fOhm_m2": 1.87, "conductance_per_fOhm_m2": 0.2858, "perfect_crystal's_ballistic_conductance_per_fOhm_m2": 0.616, "percent_of_channels_reflected": 53.6, "program's_estimate_of_the_k_sum's_error_in_the_conductance_percent": 0.7}, "LAK": {"specific_resistance_fOhm_m2": 1.98, "conductance_per_fOhm_m2": 0.2741, "perfect_crystal's_ballistic_conductance_per_fOhm_m2": 0.599, "percent_of_channels_reflected": 54.2, "program's_estimate_of_the_k_sum's_error_in_the_conductance_percent": 0.7}}, "clean_boundary's_specific_resistance_fOhm_m2": {"r²SCAN": 1.17, "PBEsol": 1.15, "LAK": 1.18}, "added_resistance_fOhm_m2": {"r²SCAN": 0.77, "PBEsol": 0.73, "LAK": 0.79}, "added_as_percent_of_the_clean": {"r²SCAN": 66, "PBEsol": 64, "LAK": 67}, "agreement": "All 3 methods with a value have it raise the resistance, by 64% to 67%.", "in_r²SCAN": {"guest's_neighbours_within_1.25_times_its_shortest_bonds_A": {"Ni": [1.85, 1.9, 1.97], "Si": [1.93, 2.19]}, "widening_over_the_clean_boundary_A": -0.06, "grains'_slide_from_the_start_A": 0.18, "largest_change_in_a_distance_under_3.5_A_from_the_start_A": 0.29, "guest's_Bader_charge_e": -1.44}}], "the_boundary": {"about": "In r²SCAN, for the clean boundary in the periodic bicrystal. A bond joins unlike atoms within 2.94 Å. An atom is disturbed if its neighbours lie, as a root mean square, over a tenth of the shortest bond from their places in either grain.", "lattice_constants_A": [5.111, 3.345, 5.569], "energy_J_m2": 0.647, "excess_volume_A3_per_A2": -0.05, "repeat's_area_A2": 34.0, "the_boundary's_plane_is": "a glide plane", "disturbed_atoms_per_nm2": 35.3, "net_bonds_missing_per_nm2": 0.0, "shortest_distances_A": {"bicrystal": {"Ni–Ni": 2.6, "Ni–Si": 2.25, "Si–Si": 2.5}, "bulk": {"Ni–Ni": 2.64, "Ni–Si": 2.26, "Si–Si": 2.65}}}, "structure_at_2.94_guests_per_nm2": {"guest's_place_among_the_atoms_between_counted_from_0": 23, "repeat_in_the_plane_A": [[5.5689, 0.0, 0.0], [0.0, 6.1081, 0.0]], "lower_crystal": {"fills_the_heights_below_A": 3.456, "vectors_A": [[5.5689, 0.0, 0.0], [0.0, 6.1081, 0.0], [0.0, -1.8314, 2.7987]], "atoms_A": [["Ni", 8.007, 5.068, 5.576], ["Ni", 5.223, 6.225, 8.332], ["Ni", 5.903, 8.363, 9.731], ["Ni", 8.688, 7.206, 6.976], ["Si", 4.635, 5.8, 6.055], ["Si", 7.42, 5.493, 7.853], ["Si", 9.275, 7.631, 9.253], ["Si", 6.491, 7.938, 7.455]]}, "atoms_between_A": [["Si", 3.708, 5.193, 3.66], ["Ni", 0.337, 5.92, 4.134], ["Ni", 3.124, 2.938, 4.171], ["Si", 0.928, 3.672, 4.655], ["Si", 1.851, 1.227, 5.048], ["Ni", 5.222, 1.962, 5.522], ["Ni", 2.435, 5.083, 5.585], ["Si", 4.635, 5.81, 6.053], ["Si", 3.708, 3.369, 6.445], ["Ni", 0.337, 4.094, 6.937], ["Ni", 3.121, 1.117, 6.974], ["Si", 0.929, 1.838, 7.434], ["Si", 1.835, 5.52, 7.864], ["Ni", 5.222, 0.134, 8.318], ["Ni", 2.437, 3.258, 8.363], ["Si", 4.627, 3.992, 8.85], ["Si", 3.695, 1.56, 9.267], ["Ni", 0.327, 2.289, 9.669], ["Ni", 3.134, 5.441, 9.754], ["Si", 0.841, 6.107, 10.307], ["Si", 1.858, 3.711, 10.613], ["Ni", 2.413, 1.443, 11.165], ["Ni", 5.168, 4.354, 11.258], ["C", 3.334, 5.009, 11.589], ["Si", 4.577, 2.0, 11.592], ["Ni", 0.512, 0.671, 12.528], ["Ni", 3.156, 3.453, 12.569], ["Si", 0.967, 2.89, 12.961], ["Si", 2.288, 5.556, 13.119], ["Ni", 5.368, 4.629, 13.831], ["Ni", 2.532, 1.527, 13.977], ["Si", 4.732, 0.79, 14.297], ["Si", 3.842, 3.23, 14.78], ["Ni", 3.229, 5.495, 15.244], ["Ni", 0.44, 2.521, 15.265], ["Si", 1.038, 4.767, 15.71], ["Si", 1.948, 1.083, 16.163], ["Ni", 5.327, 0.364, 16.613], ["Ni", 2.538, 3.352, 16.674], ["Si", 4.72, 2.607, 17.154], ["Si", 3.822, 5.059, 17.525], ["Ni", 0.442, 4.309, 18.004], ["Ni", 3.223, 1.19, 18.079], ["Si", 1.027, 0.453, 18.533], ["Si", 1.944, 2.9, 18.938], ["Ni", 5.323, 2.162, 19.418], ["Ni", 2.545, 5.152, 19.452], ["Si", 4.742, 4.417, 19.929], ["Si", 3.813, 0.751, 20.342], ["Ni", 0.441, 0.025, 20.811], ["Ni", 3.222, 3.01, 20.851], ["Si", 1.026, 2.281, 21.335]], "upper_crystal": {"fills_the_heights_above_A": 21.532, "vectors_A": [[-5.5689, 0.0, 0.0], [0.0, -6.1081, 0.0], [0.0, 1.8314, 2.7987]], "atoms_A": [["Ni", 3.221, 5.453, 15.256], ["Ni", 6.005, 4.296, 18.012], ["Ni", 5.325, 2.158, 19.411], ["Ni", 2.54, 3.315, 16.655], ["Si", 6.593, 4.721, 15.735], ["Si", 3.809, 5.028, 17.533], ["Si", 1.953, 2.89, 18.932], ["Si", 4.737, 2.583, 17.134]]}}, "run_times": ["r²SCAN relaxation between two leads, in our DFT code, 3 runs (92 to 184 atoms): 12 to 29 s each on one H200.", "r²SCAN relaxation of a bicrystal and its third vector, in our DFT code, 2 runs (144 atoms): 14 to 18 s each on one H200.", "r²SCAN transmission in our DFT code, 3 runs (138 to 276 atoms): 287 to 3,556 s each on one H200.", "PBEsol transmission in our DFT code, 3 runs (138 to 276 atoms): 200 to 2,003 s each on one H200.", "LAK transmission in our DFT code, 3 runs (138 to 276 atoms): 341 to 4,509 s each on one H200.", "r²SCAN relaxation of a bicrystal and its third vector, in our DFT code, 2 runs (72 atoms): 42 to 179 s each on 16 vCPUs (AMD EPYC)."]}